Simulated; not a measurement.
{"subject": "Diffusion of one Ni adatom on bare NiSi(010), in the setting Pnma, whose b is the shortest axis", "series": ["Adatoms on bare NiSi(010), in the setting Pnma, whose b is the shortest axis, in which the adatom changes", "Ni adatoms on bare faces of compounds and semiconductors, in which the substrate changes"], "substrate": "The cell has Ni₄₀Si₄₀ and one adatom, in 10.18 × 11.09 Å at 90°, and is 22.1 Å high. The slab was cut from the bulk crystal, with 5 atomic layers. The lowest 2 are held at the bulk's places. Its lattice constants are r²SCAN+rVV10's. This five-layer slab takes a (1×2) distortion of up to 0.5 Å, which is calculated and not a measured one, and an adsorbate can change it. So a structure in which the slab's atoms have moved far can count some of that gain as binding. The clean slab was relaxed in each semilocal method, also from one random shake, which found nothing lower by over 0.02 eV.", "method": {"r²SCAN+rVV10": "Plane-wave PAW in the DFT code, with a cutoff of 510 eV (the middle of a smooth one), 3 × 3 k-points centred on Γ, Gaussian smearing of 0.15 eV extrapolated to zero, and a dipole correction. Spin is collinear, with a free moment. Each site and saddle is converged to 0.03 eV/Å on DFT's own forces, and each saddle's DFT curvature along its path is negative or nearly zero, unless a doubt says otherwise. Forces had an SCF tolerance of 1e-6 eV an atom, which is looser than the default. Each energy had the default, and the program's search for lower electronic states.", "rev-vdW-DF2": "Converged in the same way in the same cell, with a cutoff of 420 eV. Its points began at r²SCAN+rVV10's, and it had no search of its own for other sites or paths.", "RPBE": "Converged in the same way in the same cell, with a cutoff of 420 eV. Its points began at r²SCAN+rVV10's, and it had no search of its own for other sites or paths.", "search": "The learned potential PET-OMat-S v1.0.0 and then PET-MAD-S v1.6.0, corrected to this case's 59 r²SCAN+rVV10 points, proposed the structures. From 25 unlike places it found 5 sites and traced 13 paths between sites. Exchange with the surface's atoms isn't covered. Every energy here is DFT's, but which sites a saddle joins, and the stability of each point in other directions, rest on that corrected potential.", "left_out": "The energies have no zero-point or thermal part, and no spin–orbit coupling. The cell is neutral, and the surface has no defects but those named."}, "known_errors": ["Against 87 measured barriers on flat faces, mostly of metals, r²SCAN+rVV10's median error is 26% (0.08 eV), more often too high than too low, which misses our mark of 20%. Between cases that share an adatom or a substrate and differ by over 0.1 eV, it has the right order in 169 of 186 pairs, with a mean error of 47% of the mean difference. The measurements have errors too, and those of different laboratories sometimes differ severalfold. Only 9 of them aren't on metals (Ge(001), Si(001), TiO2(110), graphene), and there the median error is 31% (0.09 eV), or 26% in PBEsol.", "Against 26 measured adsorption energies of metal atoms, nearly all on metals, r²SCAN+rVV10's median error is 26% (0.53 eV; always guessing the measured median gives 15%), and it binds too strongly in 21. That misses our mark of 10%.", "A harder search from other starts, begun on another potential, was made for 19 random cases of this sort (4 slower ones, on the less symmetric faces above all, had not ended, and may do worse). It changed 1 of 18 barriers by over 0.03 eV (+0.12 eV), and 3 more had a value in only one of the searches. Rearranged structures are only met by chance, and it met one over 0.1 eV below the usual search's lowest in 4 of those cases. In one its lowest site was 0.1 eV (3%) lower.", "Thicker or wider slabs of this sort weren't tried with an adatom."], "meanings": "An adsorption energy is from the clean slab and the free atom, and is negative where the atom binds. A barrier for hopping is the highest saddle on the lowest route that was found from the adatom's lowest site to a copy of it, less that site's energy. A structure counts as rearranged, and not as a site, if an atom of the slab has left its place, or if the adatom lies over 2 Å below where it would touch the slab from above (by covalent radii).", "doubts": ["Some of these results are doubtful; see the notes after them."], "energies_eV": {"barrier for hopping, in the easiest direction": {"r²SCAN+rVV10": 1.276, "rev-vdW-DF2": 1.037, "RPBE": 0.976}, "barrier for hopping, in any other direction": {"r²SCAN+rVV10": 2.328, "rev-vdW-DF2": 2.103, "RPBE": 2.019}, "adsorption energy": {"r²SCAN+rVV10": -5.393, "rev-vdW-DF2": -5.421, "RPBE": -4.715}}, "agreement_between_methods": ["The barrier for hopping spans 0.300 eV among these 3 methods, or 27% of their mean size.", "The adsorption energy spans 0.706 eV among these 3 methods, or 14% of their mean size.", "They agree on the sign of each energy that more than one of them gives."], "rates_per_second": {"about": "At 25, 100, 250 and 400 °C, for crossing one copy of that saddle from the site that its barrier counts from, by transition-state theory with no tunnelling or recrossing. Every method takes r²SCAN+rVV10's prefactors, which treat the adatom alone, on a held slab, as a quantum harmonic oscillator. The prefactors haven't been checked against measurements, and an error of 0.1 eV in a barrier changes a rate 49-fold at 25 °C and 5.6-fold at 400 °C.", "hopping, in the easiest direction": {"prefactor": "6.4e12, 6.3e12, 6.2e12, 6.2e12 (from vibrations of 5.5, 6.2 and 6.8 THz at the site, and 5.3 and 7.2 THz across the saddle)", "r²SCAN+rVV10": "1.7e-9, 3.7e-5, 3.2e0, 1.7e3", "rev-vdW-DF2": "1.9e-5, 6.2e-2, 6.3e2, 1.1e5", "RPBE": "2.0e-4, 4.1e-1, 2.5e3, 3.0e5", "fastest_over_slowest": "1.2e5, 1.1e4, 7.8e2, 1.8e2"}, "hopping, in any other direction": {"prefactor": "8.6e12, 8.4e12, 8.2e12, 8.2e12 (from vibrations of 5.5, 6.2 and 6.8 THz at the site, and 4.7 and 6.2 THz across the saddle)", "r²SCAN+rVV10": "3.8e-27, 3.0e-19, 3.1e-10, 3.0e-5", "rev-vdW-DF2": "2.4e-23, 3.3e-16, 4.5e-8, 1.5e-3", "RPBE": "6.4e-22, 4.5e-15, 2.9e-7, 6.2e-3", "fastest_over_slowest": "1.7e5, 1.5e4, 9.5e2, 2.1e2"}}, "routes_in_r²SCAN+rVV10": {"barrier for hopping, in the easiest direction": "On the corrected potential the route has 2 moves, of 3.1 and 3.1 Å, and advances by (5.1, 0.0) Å.", "barrier for hopping, in any other direction": "On the corrected potential the route has 6 moves, of 3.1, 3.1, 2.6, 2.2, 2.7 and 3.1 Å, and advances by (-5.1, -11.1) Å."}, "sites_and_saddles_in_r²SCAN+rVV10": {"lowest site": {"nearest_neighbours_A": "1 Si at 2.23, 1 Si at 2.24, 1 Si at 2.25, 1 Ni at 2.41, 1 Ni at 2.50, 1 Ni at 2.59, 1 Si at 2.67, 1 Ni at 2.81", "height_over_the_clean_slab's_outermost_atom_A": 0.41, "most_displaced_atom_of_the_slab": "Ni, by 0.28 Å", "adatom's_Bader_charge_e": -0.36, "adatom's_Hirshfeld_moment_muB": 0.0, "change_in_the_work_function_eV": 0.11, "atoms_around_the_adatom_A": "Ni 0.00 0.00 0.00; Si 0.35 2.18 -0.32; Si -2.19 -0.29 -0.32; Si -0.25 -1.08 -1.97; Ni 1.15 -2.10 -0.26; Ni 1.29 0.66 -2.03; Ni -1.24 1.22 -1.92; Si 2.61 -0.40 -0.37; Ni -1.28 -2.45 -0.47; Ni -1.39 3.59 -0.47; Si 2.15 2.83 -1.92; Si 2.13 -2.85 -2.08; Si 0.33 1.80 -3.71; Ni 1.22 -1.48 -3.71"}, "saddle of the hop in the easiest direction": {"energy_over_the_lowest_site_eV": 1.276, "nearest_neighbours_A": "1 Si at 2.13, 1 Si at 2.18, 1 Ni at 2.56", "height_over_the_clean_slab's_outermost_atom_A": 1.08, "most_displaced_atom_of_the_slab": "Si, by 0.19 Å", "adatom's_Bader_charge_e": -0.32, "adatom's_Hirshfeld_moment_muB": 0.0, "change_in_the_work_function_eV": -0.06, "adatom's_rough_share_of_the_motion_along_the_path": 0.95, "atoms_around_the_adatom_A": "Ni 0.00 0.00 0.00; Si 1.33 1.34 -0.98; Si -1.40 -1.37 -0.95; Ni -0.39 0.22 -2.52; Ni -0.50 2.62 -1.08; Si 0.46 -1.98 -2.56; Ni 2.14 -0.36 -2.50; Ni 1.99 -2.81 -1.14; Si -2.00 1.85 -2.56; Ni -0.51 -3.58 -1.18; Ni -2.95 -0.38 -2.51; Si 3.72 -1.43 -1.11"}, "saddle of the hop in another direction": {"energy_over_the_lowest_site_eV": 2.328, "nearest_neighbours_A": "1 Si at 2.26, 1 Ni at 2.26, 1 Ni at 2.28", "height_over_the_clean_slab's_outermost_atom_A": 1.49, "most_displaced_atom_of_the_slab": "Ni, by 0.30 Å", "adatom's_Bader_charge_e": 0.02, "adatom's_Hirshfeld_moment_muB": 0.51, "cell's_moment_muB": 0.52, "change_in_the_work_function_eV": -0.27, "adatom's_rough_share_of_the_motion_along_the_path": 0.79, "atoms_around_the_adatom_A": "Ni 0.00 0.00 0.00; Si 0.47 -1.74 -1.37; Ni -1.38 -0.56 -1.71; Ni 1.55 0.47 -1.60; Si -1.89 1.69 -1.45; Si -0.13 0.54 -3.16; Si 0.66 2.83 -1.49; Si 2.38 -1.27 -2.93; Ni -3.75 0.31 -1.58; Si 3.35 1.84 -1.47"}}, "clean_surface": {"work_function_eV": {"r²SCAN+rVV10": 4.83, "rev-vdW-DF2": 4.97, "RPBE": 4.65}, "top_layer's_d_band_centre_from_the_Fermi_level_eV": {"r²SCAN+rVV10": {"Ni": -1.93}}}, "free_atom": {"moment_muB": {"r²SCAN+rVV10": 2.0, "rev-vdW-DF2": 2.0, "RPBE": 2.0}}, "notes_on_the_results": {"doubts": ["For the free atom, the program warned in rev-vdW-DF2 of unfinished search."]}, "run_times": ["r²SCAN+rVV10 relaxation of a clean slab (80 atoms): 416 s on 16 vCPUs (AMD EPYC).", "search for sites and paths on the learned potential PET-OMat-S v1.0.0 (81 atoms): 858 s on 8 vCPUs (AMD EPYC).", "r²SCAN+rVV10 single points that steer the search in the DFT code, 20 runs (81 atoms): 103 to 434 s each on 16 vCPUs (AMD EPYC).", "search for sites and paths on the learned potential PET-MAD-S v1.6.0, corrected to the DFT points so far, 4 runs (81 atoms): 445 to 1,994 s each on 8 vCPUs (AMD EPYC, Intel Xeon).", "r²SCAN+rVV10 points that settle a minimum, and its search for lower states, in the DFT code, 2 runs (81 atoms): 590 to 739 s each on 16 vCPUs (AMD EPYC).", "r²SCAN+rVV10 points that settle a saddle, and its search for lower states, in the DFT code, 5 runs (81 atoms): 799 to 1,795 s each on 16 vCPUs (AMD EPYC).", "r²SCAN+rVV10 single point of a clean slab, with the search for lower states, in the DFT code (80 atoms): 361 s on 16 vCPUs (AMD EPYC).", "r²SCAN+rVV10 states of a free atom in the DFT code (1 atoms): 150 s on 8 vCPUs (AMD EPYC).", "r²SCAN+rVV10 single points for the adatom's vibrations in the DFT code, 3 runs (81 atoms): 223 to 594 s each on 16 vCPUs (AMD EPYC).", "rev-vdW-DF2 relaxation of a clean slab, 2 runs (80 atoms): 69 to 359 s each on 16 vCPUs (AMD EPYC).", "rev-vdW-DF2 single point of a clean slab, with the search for lower states, in the DFT code (80 atoms): 268 s on 16 vCPUs (AMD EPYC).", "rev-vdW-DF2 states of a free atom in the DFT code (1 atoms): 288 s on 8 vCPUs (AMD EPYC).", "rev-vdW-DF2 points that settle a minimum, and its search for lower states, in the DFT code, 2 runs (81 atoms): 304 to 331 s each on 16 vCPUs (AMD EPYC).", "rev-vdW-DF2 points that settle a saddle, and its search for lower states, in the DFT code, 2 runs (81 atoms): 418 to 648 s each on 16 vCPUs (AMD EPYC, Intel Xeon).", "RPBE relaxation of a clean slab, 2 runs (80 atoms): 72 to 284 s each on 16 vCPUs (AMD EPYC).", "RPBE single point of a clean slab, with the search for lower states, in the DFT code (80 atoms): 242 s on 16 vCPUs (AMD EPYC).", "RPBE states of a free atom in the DFT code (1 atoms): 18 s on 8 vCPUs (AMD EPYC).", "RPBE points that settle a minimum, and its search for lower states, in the DFT code, 2 runs (81 atoms): 245 to 351 s each on 16 vCPUs (AMD EPYC).", "RPBE points that settle a saddle, and its search for lower states, in the DFT code, 2 runs (81 atoms): 448 to 459 s each on 16 vCPUs (AMD EPYC)."]}